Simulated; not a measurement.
{"formula": "BeZnGe2As4", "space_group": "I-4", "property": "lattice thermal conductivity", "of": {"temperature_K": 600}, "method": {"name": "the phonons' Boltzmann equation with three-phonon, four-phonon and isotope scattering, and wave-like tunnelling between branches, on forces from r²SCAN", "program": "The DFT code, phono3py 4.13 and FourPhonon 1.3, with our own scripts for the force constants", "known_error": "In our test of r²SCAN near 300 K on 44 crystals that are bonded in three dimensions, it lay typically 13% above single crystals' measured values and 50% above polycrystals', and one in ten was off by a factor of 2."}, "notes": ["Be and Zn are ordered here on sites with like surroundings, over which a real sample may mix them at random. The conductivity is the ordered model's. Scattering by disorder is left out, so the disordered alloy's may be several times lower, above all where it mixes unlike masses.", "The conductivity is a mean over directions, for the perfect lattice as it is at 0 K, whether or not that survives to this temperature.", "The force constants were fitted to the forces in 178 randomly displaced supercells, with Born charges found by perturbation theory with r²SCAN.", "The strongest bonds set the cubic forces' share, which says little of a loosely held atom.", "The carriers' medians are weighted by the heat that each mode carries, and that of the free path needn't be the product of the other two. These medians follow whichever modes still carry the heat, so more scattering can raise them.", "Branches are counted from the lowest at each wavevector.", "The phonons' mesh has 1,210 wavevectors, and a listed mode's share of the heat is that of all its equivalent wavevectors together. The modes nearest Γ also stand for the longer waves that the mesh misses, so their shares, and those of the lowest frequencies, depend on the mesh.", "Tunnelling between branches is in the conductivity, and is left out of the shares of the heat and of the medians.", "The grains' walls are taken to scatter every phonon. The values by axis within one grain have the bulk crystal's tunnelling.", "An element's sites are numbered in the order in which the structure lists them.", "Wavevectors q are in the reciprocal axes of the conventional cell."], "values": {"conductivity_W_per_m_K": 13, "conductivity_by_axis_W_per_m_K": {"a": 13, "b": 13, "c": 12}, "isotopically_pure_conductivity_W_per_m_K": 13, "conductivity_in_100_nm_grains_W_per_m_K": 5.9, "conductivity_by_axis_within_one_100_nm_grain_W_per_m_K": {"a": 6.3, "b": 6.3, "c": 5.2}, "frequency_below_which_heat_is_carried_in_100_nm_grains_cm-1": {"50%": 68, "90%": 129}, "percent_of_heat_by_the_lowest_three_branches_in_100_nm_grains": 67, "lattice_thermal_diffusivity_mm2_per_s": 6.7, "isochoric_heat_capacity_MJ_per_m3_K": 1.9, "heat_carriers": {"median_free_path_nm": 140, "median_speed_km_per_s": 2.6, "median_lifetime_ps": 44, "percent_of_heat_capacity_that_carries_half_the_heat": 1.0}, "frequency_below_which_heat_is_carried_cm-1": {"50%": 52, "90%": 106}, "percent_of_heat_by_frequency_cm-1": {"0 to 20": 7, "20 to 40": 24, "40 to 60": 30, "60 to 80": 20, "80 to 100": 7, "100 to 120": 6, "120 to 140": 2, "over 140": 4}, "percent_of_heat_by_branch": {"1": 36, "2": 23, "3": 24, "4": 2, "5": 3, "6": 2, "7 to 24": 10}, "modes_that_carry_the_most_heat": [{"branch": 1, "at": "q = (1/11, 0, 1/5)", "equivalent_wavevectors": 8, "frequency_cm-1": 21, "speed_km_per_s": 2.5, "lifetime_ps": 370, "percent_of_heat": 4.8}, {"branch": 3, "at": "q = (1/11, 0, 0)", "equivalent_wavevectors": 4, "frequency_cm-1": 27, "speed_km_per_s": 4.8, "lifetime_ps": 170, "percent_of_heat": 4.5}, {"branch": 3, "at": "q = (1/11, 0, 1/5)", "equivalent_wavevectors": 8, "frequency_cm-1": 43, "speed_km_per_s": 5.0, "lifetime_ps": 63, "percent_of_heat": 3.3}, {"branch": 1, "at": "q = (1/11, 0, 0)", "equivalent_wavevectors": 4, "frequency_cm-1": 18, "speed_km_per_s": 3.3, "lifetime_ps": 220, "percent_of_heat": 2.7}, {"branch": 3, "at": "q = (0, 0, 1/5)", "equivalent_wavevectors": 2, "frequency_cm-1": 29, "speed_km_per_s": 4.8, "lifetime_ps": 160, "percent_of_heat": 2.5}, {"branch": 1, "at": "q = (1/11, 1/11, 0)", "equivalent_wavevectors": 4, "frequency_cm-1": 20, "speed_km_per_s": 2.5, "lifetime_ps": 390, "percent_of_heat": 2.4}, {"branch": 3, "at": "q = (1/11, 1/11, 1/5)", "equivalent_wavevectors": 8, "frequency_cm-1": 54, "speed_km_per_s": 5.3, "lifetime_ps": 38, "percent_of_heat": 1.9}, {"branch": 3, "at": "q = (1/11, 1/11, 0)", "equivalent_wavevectors": 4, "frequency_cm-1": 41, "speed_km_per_s": 5.0, "lifetime_ps": 70, "percent_of_heat": 1.8}], "heat_capacity_weighted_anharmonic_linewidth_percent_of_frequency": 1.3, "cubic_forces_at_classical_thermal_displacements_percent_of_harmonic": 22, "four_phonon_percent_of_heat_carrying_phonons_scattering": 14, "tunnelling_percent_of_conductivity": 1}, "structure": {"cell": {"a": 5.53, "c": 11.049}, "sites": [["Be", "2a", 0, 0, 0], ["Zn", "2c", 0, 0.5, 0.25], ["Ge", "2b", 0, 0, 0.5], ["Ge", "2d", 0, 0.5, 0.75], ["As", "8g", 0.2363, 0.2369, 0.12]], "relaxed_in": "r²SCAN", "starting_structure": "a calculated one from the Open Quantum Materials Database"}, "ground_state": {"method": "r²SCAN", "program": "dft", "energy_above_hull_meV_per_atom": 9, "magnetic_order": "none"}, "notes_on_the_results": {"notes": ["The conductivity would be 18% higher without four-phonon scattering, and 1% lower in the relaxation-time approximation.", "Our own correction for the longest sound waves, which phono3py's mesh samples poorly, gives 12% of the conductivity.", "By the fitted force constants, the lowest optical mode at Γ is 90 cm⁻¹, moving the atoms mostly perpendicular to c, with 52% of its kinetic energy on As, 25% on Ge (19% on Ge1) and 22% on Zn; and the lowest mode of the waves that double the cell, at q = (1/2, 1/2, 0), is 64 cm⁻¹, moving the atoms mostly perpendicular to c, with 48% of its kinetic energy on As, 29% on Zn and 22% on Ge (22% on Ge2).", "A separate calculation of its harmonic spectrum, by frozen waves, found no imaginary mode at its own wavevectors.", "The remaining notes are on the crystal's structure and ground state.", "At its size, the gap in r²SCAN is typically 20 to 40% too narrow, by our tests, and can be under half the real one."]}, "run_times": {"this_property": ["Drawing of randomly displaced supercells: 2 s on 4 vCPUs (AMD EPYC).", "r²SCAN single point, 72 runs: from 9 s (40 atoms, 9 k-points) to 22 s (40 atoms, 24 k-points) on 16 vCPUs (AMD EPYC), summing to 16 min.", "r²SCAN single point, 110 runs: from 13 s (24 atoms, 9 k-points) to 41 s (40 atoms, 2×2×2 k-mesh) on 4 vCPUs (AMD EPYC), summing to 46 min.", "r²SCAN DFPT permittivity and Born charges with their ground state (8 atoms, 128 k-points, 432-point k-mesh for the density and further k-points of its own for the field's response): 1.9 min on 16 vCPUs (AMD EPYC).", "phono3py and FourPhonon, phonon Boltzmann transport with three-phonon scattering and randomly sampled four-phonon processes, after a fit of force constants to given forces (8 atoms, 1,210 three-phonon q-points): 4.2 min on 16 vCPUs (AMD EPYC).", "Together these used 8.9 vCPU-hours."]}}